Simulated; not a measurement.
{"formula": "Ca5Co2Nb4O18", "space_group": "Pc", "property": "orbital make-up of the electronic states", "method": {"name": "r²SCAN+U (U = 2.3 eV on Co), with Löwdin's projections of the states", "program": "our DFT code", "known_error": "In our tests on eleven compounds of Cr to Ni, VASP's U, which acts on other orbitals than our DFT code's, gave the d states 1 to 9 points more of the valence edge, in one made the lowest empty state another band's, and moved the d states' centre up by up to 0.4 eV and the anion's p down by up to 0.6 in the five where those were compared, while another choice of orbitals often changes a share by 10 to 60% of itself."}, "notes": ["Our DFT code projects the states on free atoms' orbitals, made orthogonal by Löwdin's method, and our own script averages over energy, so counts and shares are approximate.", "A shell's centre is the mean energy of the middle 80% of its filled states, over all its element's atoms, and its marks are the means around their 10% and 90% points. Its count includes its share of the bonds, so a formally empty shell has one too.", "What a shell has below the lowest energy that is counted, as in the 2s bands of N, O and F, is left out, so its count can be short.", "Energies are from the valence-band top, and states are counted down to −12 eV. A shell may have gaps between its marks, so its centre is a mean and needn't be a level. Weight in a distant band can pull a mark far out, and the centre too.", "The U lowers the filled states of the shell that it acts on and raises the empty ones, so these figures depend on its size.", "The shares of the highest filled and the lowest empty state are means over any states that are degenerate with them. Those within 0.3 eV can differ, since a flatter band nearby can outweigh that state.", "The rest of the states lies in shells that aren't named, such as most elements' outer s, or in no orbital, as between the atoms. Most metals' empty p shells aren't projected on, so their neighbours' counts and shares take in part of that weight.", "The empty d shell of Ca is projected on for the shares, and not for the counts.", "The d shell of Ca is wide enough to take in part of the neighbours' states, so its weight in the filled states can be too high.", "The remaining notes are on the crystal's structure and ground state.", "In a compound of low-spin Fe, Co or Ni without moments, the gap in r²SCAN+U can be too wide as well as too narrow."], "structure": {"cell": {"a": 9.373, "b": 5.366, "c": 16.319, "beta": 124.7}, "sites": [["Ca", "2a", 0, 0.2348, 0], ["Ca", "2a", 0.1114, 0.2567, 0.8028], ["Ca", "2a", 0.3257, 0.2467, 0.6599], ["Ca", "2a", 0.4453, 0.2564, 0.4745], ["Ca", "2a", 0.7726, 0.262, 0.1362], ["Co", "2a", 0.3853, 0.2476, 0.0653], ["Co", "2a", 0.8881, 0.2522, 0.5693], ["Nb", "2a", 0.0467, 0.258, 0.4049], ["Nb", "2a", 0.2234, 0.2465, 0.2316], ["Nb", "2a", 0.5719, 0.2506, 0.9082], ["Nb", "2a", 0.7096, 0.2401, 0.7282], ["O", "2a", 0.0145, 0.4618, 0.1506], ["O", "2a", 0.0905, 0.0479, 0.6504], ["O", "2a", 0.1534, 0.1733, 0.3254], ["O", "2a", 0.2089, 0.4574, 0.9596], ["O", "2a", 0.235, 0.0373, 0.5111], ["O", "2a", 0.2885, 0.3192, 0.14], ["O", "2a", 0.3489, 0.4632, 0.8179], ["O", "2a", 0.4202, 0.0273, 0.3159], ["O", "2a", 0.4766, 0.1774, 0.9881], ["O", "2a", 0.5393, 0.4688, 0.6239], ["O", "2a", 0.559, 0.0321, 0.1662], ["O", "2a", 0.6279, 0.3213, 0.8121], ["O", "2a", 0.6875, 0.4625, 0.4925], ["O", "2a", 0.7662, 0.0411, 0.9932], ["O", "2a", 0.8186, 0.1751, 0.6563], ["O", "2a", 0.8836, 0.4593, 0.2892], ["O", "2a", 0.9113, 0.0565, 0.8449], ["O", "2a", 0.9666, 0.3235, 0.4859]], "relaxed_in": "r²SCAN+U (U = 2.3 eV on Co)", "starting_structure": "a calculated one from the Alexandria database"}, "values": {"filled_shells": {"Co 3d": {"electrons_per_atom": 7.1, "centre_eV": -2.03, "lower_mark_eV": -4.3, "upper_mark_eV": -0.1}, "Nb 4d": {"electrons_per_atom": 2.6, "centre_eV": -3.82, "lower_mark_eV": -5.1, "upper_mark_eV": -1.8}, "O 2p": {"electrons_per_atom": 5.0, "centre_eV": -2.36, "lower_mark_eV": -4.6, "upper_mark_eV": -0.5}}, "shares_within_0.3_eV_of_the_valence_band_top_percent": {"O 2p": 56, "Co 3d": 40, "Ca 3d": 2, "Nb 4d": 1, "the rest": 1}, "shares_within_0.3_eV_of_the_conduction_band_bottom_percent": {"Co 3d": 55, "Nb 4d": 20, "O 2p": 17, "Ca 3d": 1, "the rest": 7}, "shares_of_the_highest_filled_state_percent": {"O 2p": 55, "Co 3d": 42, "Ca 3d": 1, "the rest": 1}, "shares_of_the_lowest_empty_state_percent": {"Co 3d": 59, "Nb 4d": 20, "O 2p": 12, "the rest": 8}}, "ground_state": {"method": "r²SCAN+U", "program": "our DFT code", "energy_above_hull_meV_per_atom": 53, "magnetic_order": "none"}, "run_times": {"this_property": ["Our DFT code, r²SCAN+U single point with density of states, 2 runs (58 atoms, 45 k-points, 330-point k-mesh for the density of states): 16 to 18 min each on 16 vCPUs (Intel Xeon).", "Of these, the runs added for the analysis of the shells (methods run: r²SCAN+U) used 4.8 vCPU-hours.", "Of these, the runs added for the analysis of the band edges (methods run: r²SCAN+U) used 4.2 vCPU-hours.", "A calculation may also rest on runs that weren't added for it."]}}